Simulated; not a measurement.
{"film": "amorphous In–Zn oxide (In:Zn = 1:3)", "defect": "an oxygen vacancy", "method": "Plane-wave PAW DFT in VASP 6.6.1, with the potentials In_d, Ga_d_GW, Zn, O and H, at 450 eV, in a periodic amorphous cell of about 72 metal atoms, made self-consistent at the one k-point (¼, ¼, ¼). Each run begins with a rough one in PBEsol, which in a charged cell gives a BRMIX warning, as it starts from neutral atoms. Every run is a single point at a structure that r²SCAN relaxed in our DFT code, in a cell that a learned potential had quenched. A defect's structure is a minimum from a search about one site. It needn't be the lowest there, nor its charge the stable one. The cell has one defect for about 100 O, and a uniform background cancels any charge. Its O are matched to the perfect film's by the least movement, which also names any vacant site, and a distance from the defect is from the nearest of that site and its H. The O K edge is the absorption of X-rays by one O's 1s electron, in the dipole approximation, as the mean of three polarisations. The cell is made self-consistent, without spin, with a whole 1s electron or half of one taken from that O and from the cell, in the meta-GGA r²SCAN or LAK. With that density held, the empty levels are found at four special k-points. A line's energy is its level, plus the cost in total energy of the whole hole in the same functional, plus one constant for each method, which puts crystalline ZnO's highest peak at 537.6 eV, the median of seven published spectra, which span 1.1 eV. Lines are Gaussians, 1 eV wide at half height, and there are no vibrations or excitations of a second electron. Everything is for 528 to 548 eV. The edge is where the cross-section first reaches 0.25 Mb, the mean energy is weighted by it, and a peak is a maximum that stands out by 3% of the highest. An initial-state shift is the depth of r²SCAN's 1s level with no hole, less the mean in the perfect cell. For that, the levels of the half of the atoms that lie furthest from the defect are aligned with the perfect cell's. The O is the hydroxyl's, or at a vacancy the one within 4 Å whose level the vacancy changes most, up or down. It's compared with the O at the same site of the perfect film. A film's spectrum would be the mean over all its O. The initial-state shifts aren't corrected for the charged defect's periodic images or background. In, Ga and Zn count as bonded to O within 2.65, 2.35 and 2.5 Å, and to H within 2.45, 2.2 and 2.25, and H to O within 1.3.", "film's_making": "The film is modelled by 7 cubic, periodic and stoichiometric cells of 153 atoms, with no surface and no hydrogen of their own. A learned potential cooled each from a melt, at 30 K/ps from 1,900 to 700 K, at no pressure. Most compositions were cooled more slowly, but those like this one then tend to crystallise. 3 more of this film's cells were dropped for beginning to crystallise. r²SCAN relaxed the cells to zero pressure, though a cube keeps a shear stress of about 1 GPa, and aged them: it put a vacancy (neutral, and +2) or a proton at each O, or a hydride beside each metal atom, relaxed, undid that and relaxed again, and kept any form that was over 0.04 eV lower with no O–O or metal–metal bond. A wider search can still find lower ones. A sputtered or ALD film isn't made so, and its structure may differ.", "known_errors": "At three sites in r²SCAN with a whole hole, a 3×3×3 mesh in place of the four k-points changed the cross-section by 1% on average, and moved the edge and peaks by at most 0.1 eV, though a faint peak can come or go. No larger cell was tried, and no second code has repeated a spectrum.", "lab_check": "Six measured peaks of crystalline β-Ga₂O₃, In₂O₃ and Mg(OH)₂ were compared with our nearest ones. On the scale that we had fixed beforehand, from the highest peaks of ZnO and MgO, r²SCAN's with a whole hole were 1.0 eV off on average, or 30% of the peaks' spacing, which misses our bar of 15%. That matched different peaks of MgO, so after seeing the spectra we set the scale here on ZnO alone. On it the miss is 0.5 eV (15%) with a whole hole in either functional, which is no fresh test. Half a hole does as well on the oxides, but gives no separate first peak in the hydroxide. The heights weren't checked, and we found no measured spectrum of a film like these or of a defect.", "series": "O K edges: oxygen vacancies in amorphous In–Zn oxide (In:Zn = 1:3)", "cell": {"name": "cell 5, site 93", "atoms_with_no_defect": "In18 Zn54 O81", "side_Å": 12.4, "film's_density_g/cm³": 6.03}, "charge": "+2", "metals_about_the_vacant_site_in_the_perfect_film": "InZn3", "atoms_within_4_Å_of_the_defect_or_described_below,_by_their_numbers_in_this_cell,_xyz_in_Å": "the vacant site: 0.00 0.00 0.00; Zn 70: 1.07 1.07 -1.60; Zn 34: 1.07 1.37 1.37; O 140: 2.02 -0.63 -1.42; O 139: 0.69 2.46 -0.13; In 0: 1.03 -2.32 -0.53; Zn 21: -2.12 -0.54 1.40; O 86: 1.00 -1.95 1.48; O 110: -0.46 0.84 -2.71; O 98: -2.54 -1.74 0.08; O 128: -0.24 -2.31 -2.19; O 115: 2.79 0.65 1.59; O 104: 0.03 1.73 2.92; Zn 69: 3.49 -0.04 -0.21; O 113: -1.44 -0.55 3.16; Zn 38: -0.13 -0.86 -3.58; In 9: -2.29 1.70 -2.37; Zn 45: -1.94 -2.82 -1.44; O 127: -3.24 0.94 1.83; O 84: -2.64 2.78 -0.63; Zn 41: 0.29 -0.28 3.93", "about_this_form": ["A wider search in r²SCAN has since found a lower form at this site and charge."], "O": "atom 139", "is": "the most changed O within 4 Å", "neighbours_(and_how_many_O_each_metal_has)": "Zn at 1.89 Å (3 O), Zn at 2.07 Å (4 O), In at 2.17 Å (6 O), In at 2.26 Å (5 O)", "from_the_defect_Å": 2.56, "in_the_perfect_film": "Zn at 2.04 Å (4 O), Zn at 2.12 Å (5 O), In at 2.14 Å (6 O), In at 2.17 Å (5 O)", "moved_from_there_Å": 0.76, "initial-state_shift_in_r²SCAN_eV": 0.59, "of_which_the_change_from_the_perfect_film_eV": 0.55, "absorption_in_the_perfect_film": {"cross-section_in_Mb_at_every_0.5_eV_from_528_eV": {"r²SCAN, whole hole": "0.00 0.00 0.00 0.00 0.01 0.03 0.09 0.21 0.43 0.73 0.99 1.06 0.97 0.80 0.62 0.56 0.56 0.57 0.62 0.70 0.79 0.81 0.73 0.69 0.71 0.68 0.58 0.49 0.42 0.37 0.35 0.31 0.27 0.26 0.27 0.28 0.27 0.26 0.25 0.26 0.28", "r²SCAN, half a hole": "0.00 0.00 0.00 0.01 0.03 0.08 0.15 0.29 0.49 0.72 0.96 1.15 1.13 0.88 0.70 0.63 0.63 0.67 0.71 0.80 0.92 0.93 0.89 0.93 0.95 0.86 0.75 0.64 0.55 0.49 0.42 0.37 0.35 0.34 0.33 0.32 0.30 0.28 0.28 0.29 0.32", "LAK, whole hole": "0.00 0.00 0.00 0.00 0.01 0.04 0.10 0.22 0.45 0.75 0.97 1.03 0.95 0.79 0.62 0.55 0.54 0.55 0.60 0.66 0.74 0.76 0.69 0.65 0.68 0.65 0.56 0.48 0.41 0.36 0.34 0.31 0.27 0.26 0.28 0.28 0.28 0.26 0.25 0.26 0.28"}, "peaks_in_eV_(and_Mb)": {"r²SCAN, whole hole": "533.4 (1.07), 538.3 (0.82)", "r²SCAN, half a hole": "533.7 (1.18), 538.3 (0.94), 539.8 (0.96)", "LAK, whole hole": "533.4 (1.04), 538.3 (0.77)"}, "edge_eV": {"r²SCAN, whole hole": 531.62, "r²SCAN, half a hole": 531.38, "LAK, whole hole": 531.58}, "mean_energy_eV": {"r²SCAN, whole hole": 538.11, "r²SCAN, half a hole": 538.25, "LAK, whole hole": 538.09}}, "absorption_with_the_defect": {"cross-section_in_Mb_at_every_0.5_eV_from_528_eV": {"r²SCAN, whole hole": "0.00 0.00 0.00 0.00 0.00 0.01 0.05 0.19 0.44 0.74 0.98 1.03 1.02 0.92 0.72 0.63 0.60 0.62 0.69 0.74 0.79 0.77 0.63 0.50 0.42 0.36 0.33 0.34 0.35 0.35 0.39 0.43 0.45 0.40 0.34 0.32 0.33 0.35 0.37 0.40 0.41", "r²SCAN, half a hole": "0.00 0.00 0.00 0.00 0.01 0.03 0.11 0.26 0.48 0.75 0.91 1.01 1.14 1.07 0.90 0.75 0.67 0.73 0.86 0.99 1.01 0.90 0.76 0.66 0.55 0.46 0.43 0.41 0.41 0.43 0.49 0.55 0.52 0.43 0.39 0.39 0.39 0.39 0.42 0.43 0.43", "LAK, whole hole": "0.00 0.00 0.00 0.00 0.00 0.02 0.08 0.25 0.50 0.74 0.91 0.96 0.99 0.90 0.72 0.63 0.59 0.61 0.66 0.69 0.74 0.73 0.60 0.47 0.40 0.35 0.31 0.31 0.33 0.34 0.37 0.42 0.44 0.40 0.34 0.32 0.34 0.36 0.37 0.40 0.40"}, "peaks_in_eV_(and_Mb)": {"r²SCAN, whole hole": "533.4 (1.03), 538.2 (0.80), 543.9 (0.45)", "r²SCAN, half a hole": "534.1 (1.14), 537.8 (1.02), 543.6 (0.55)", "LAK, whole hole": "534.0 (0.99), 538.2 (0.74), 543.9 (0.44)"}, "edge_eV": {"r²SCAN, whole hole": 531.64, "r²SCAN, half a hole": 531.47, "LAK, whole hole": 531.51}, "mean_energy_eV": {"r²SCAN, whole hole": 538.32, "r²SCAN, half a hole": 538.42, "LAK, whole hole": 538.3}}, "change_from_the_perfect_film_eV": {"edge": {"r²SCAN, whole hole": 0.02, "r²SCAN, half a hole": 0.09, "LAK, whole hole": -0.08}, "mean energy": {"r²SCAN, whole hole": 0.22, "r²SCAN, half a hole": 0.17, "LAK, whole hole": 0.21}}, "run_times": ["r²SCAN ground state, with core levels and field gradients, in VASP, 2 runs (152 to 153 atoms): 535 to 571 s each on 16 vCPUs (AMD EPYC).", "r²SCAN single point with a core hole, and its absorption at that density, in VASP, 2 runs (152 to 153 atoms): 2,492 to 2,523 s each on 16 vCPUs (AMD EPYC).", "r²SCAN single point with half a core hole, and its absorption at that density, in VASP, 2 runs (152 to 153 atoms): 1,331 to 1,968 s each on 16 vCPUs (AMD EPYC, Intel Xeon).", "LAK single point with a core hole, and its absorption at that density, in VASP, 2 runs (152 to 153 atoms): 1,054 to 1,487 s each on 16 vCPUs (AMD EPYC).", "LAK ground state, with core levels and field gradients, in VASP, 2 runs (152 to 153 atoms): 523 to 532 s each on 16 vCPUs (AMD EPYC, Intel Xeon)."]}